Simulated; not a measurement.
{"formula": "BaCa2MgSi2O8", "space_group": "P-3", "property": "point defect", "of": {"defect": "La on Ba's site"}, "method": {"name": "r²SCAN supercell at one k-point, searched from several starting structures in PBEsol, corrected for its size, and set against HSE06's band edges", "program": "VASP 6.6.1, with our DFT code for the band edges and the permittivity, and pydefect 0.10.1 for the correction", "known_error": "Twenty donors' levels were 0.15 eV from measured ones on average, but the seven deeper than 0.1 eV were 0.4 off and the worst 1.4; formation energies were 0.5 eV off for Schottky and Frenkel pairs, nearly all in halides, and a like calculation of neutral oxygen vacancies was 0.8 eV off."}, "notes": ["Charges from +1 to −3 were calculated, in a supercell of 112 atoms whose images lie 10.9 Å apart. There, at one mean-value k-point, away from Γ, VASP relaxed 22 defect structures with PBEsol, and then, with r²SCAN, the best at each charge that the defect held. A relaxation stops, often at its first step in the second functional, once it is predicted to gain under 4 meV more in the first or 8 meV in the second, and that gain is counted. One that runs out of steps may have up to 50 meV left. The size correction (after Kumagai and Oba) uses a static permittivity of 10.2 to 13.8 by axis.", "Only the nearest neighbours are listed, so longer bonds may be left out.", "The remaining notes are on the crystal's structure and ground state.", "The gap in r²SCAN is typically 20 to 30% too narrow, by our tests."], "caution": "Some of these results are doubtful; see the notes after them.", "structure": {"cell": {"a": 5.425, "c": 6.8}, "sites": [["Ba", "1a", 0, 0, 0], ["Ca", "2d", "1/3", "2/3", 0.3407], ["Mg", "1b", 0, 0, 0.5], ["Si", "2d", "1/3", "2/3", 0.7727], ["O", "2d", "1/3", "2/3", 0.0085], ["O", "6g", 0.1163, 0.3544, 0.6752]], "relaxed_in": "r²SCAN", "starting_structure": "a measured one from the Crystallography Open Database"}, "values": {"stable_charges": null, "transition_levels": null}, "ground_state": {"method": "r²SCAN", "program": "our DFT code", "energy_above_hull_meV_per_atom": 0, "magnetic_order": "none"}, "notes_on_the_results": {"notes": ["The band edges are HSE06's, by our DFT code, 6.9 eV apart. Aligned by the mean electrostatic potential, HSE06's valence-band top lies 0.79 eV below r²SCAN's, and its conduction-band bottom 0.15 eV above r²SCAN's, whose gap is 5.99 eV with the supercell's settings. Unless it is said below, a deep level stays put while those edges move, so its depth changes by that edge's shift.", "The defect's levels aren't settled, since at a charge of 0 and −1 a run didn't finish or didn't settle.", "The study goes on without counting those runs of the defect, so none of the numbers below is settled. As the Fermi level rises through the gap, the defect's charge goes from +1 to 0. (+1/0) lies 4.41 eV above the valence-band top and 2.52 eV below the conduction-band bottom: its electron traps itself on a single La (one with 10 O neighbours). That comes from the closed shell's own orbital, counted from the band edge, which avoids the self-interaction that spreads such a carrier. This level moves with that edge, so HSE06's shift is no part of its depth. A missing state could only deepen the donor level.", "At a charge of +1, it has 10 O at 2.60 to 3.26 Å, where Ba had 12 O at 2.79 to 3.13 Å (of which 2 O are now 3.42 to 3.53 Å away), and lies 0.3 Å off the site. At a charge of 0 the defect has the trapped electron. 100% of its orbital is on one La. The La's 10 bonds to O, of 2.60 to 3.26 Å, change by between −0.11 and +0.38 Å. The La moves 0.21 Å relative to those neighbours.", "Formation energy, not settled: −0.52 eV with the Fermi level in mid-gap (−3.99 eV at the valence-band top and 0.42 eV at the conduction-band bottom), under the conditions of growth that favour the defect most, with chemical potentials, counted from the elements at 0 K, of −2.27 eV for La and −1.72 eV for Ba, in equilibrium with elemental Si, solid Ca₂SiO₄ from the Materials Project, solid CaMgSiO₄ from the Materials Project, solid MgO from the Materials Project and solid CaLa₄Si₃O₁₃ from the Materials Project. Where the energy is below zero, the defect would form until it had moved the Fermi level.", "At a charge of 0 the defect can capture a hole from the valence-band top, which frees 4.41 eV. Its luminescence isn't settled, since its levels aren't, so these numbers are only for information. The atoms then move, by 3.7 amu^½ Å in mass-weighted distance, and give 1.06 eV to phonons, so the emission peaks at 3.35 eV. Of that relaxation, 0.43 eV is the correction for the cell's size, mostly for the ions' polarisation beyond it. The motion and its forces are only those within the cell. By the forces that set off that motion, the phonons' mean energy is 59 meV, and so the Huang–Rhys factor is 18. That makes the band 0.59 eV wide at half its height in the cold, and 0.65 eV at 300 K. The two states' parabolas cross 2.7 eV up, which is the classical barrier to capture without light. Any error in HSE06's gap passes into these energies.", "At a charge of 0 and −1 at least one starting structure didn't settle, or rearranged the whole cell, and is left out. Where La has a partly filled d or f shell, its levels are less sure, since r²SCAN misplaces such a shell.", "The remaining notes are on the crystal's structure and ground state.", "Learned potentials relaxed some other structures of this formula and put them higher, and DFT didn't calculate them, so one may still be lower."]}, "run_times": {"this_property": ["Our DFT code, r²SCAN single point (14 atoms, 72 k-points): 8 s on 4 vCPUs (AMD EPYC).", "Our DFT code, HSE06 single point with band energies (14 atoms, 36 k-points, bands at 1 k-point): 34 s on 16 vCPUs (AMD EPYC).", "Our DFT code, r²SCAN single point with band energies (14 atoms, 135 k-points, bands at 4 k-points): 8 s on 4 vCPUs (AMD EPYC).", "Our DFT code, r²SCAN DFPT Γ-point phonons, permittivity and Born charges with their ground state (14 atoms, 72 k-points, further k-points of its own for the field's response): 18 s on 16 vCPUs (AMD EPYC).", "pydefect, finite-size charge corrections, 30 runs: 2 to 4 s each on 4 vCPUs (AMD EPYC), summing to 82 s.", "Its runs, timed or not, include those on the perfect crystal, and any on an element, but not those behind its hull of competing phases."]}}